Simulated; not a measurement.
{"formula": "Fe2Rh6Pt", "space_group": "C2/m", "property": "magnetocrystalline anisotropy and orbital moments", "method": {"name": "r²SCAN with spin–orbit coupling, in the projected form, by second variation, summed by tetrahedra", "program": "dft", "known_error": "On 20 ferromagnetic metals in our tests, given their measured structures and orders, it had the measured easy direction for 16 and the anisotropy constant within a factor of two for 10, but another order can reverse its sign. r²SCAN has no unique form for spins that can tilt. On 60 random magnets with small cells, in the DFT code but with smearing, older PAW data and coarser k-meshes, the spin–orbit part in its multicollinear form, which we trust less, differed from the projected form's by a median of 21%, and had the other sign for 6. In the projected form, second variation came within 10% of self-consistent runs for 56 of the 58 of those that had both."}, "notes": ["In the calculated order, spins are parallel out to 3.80 Å, and opposed in all of the Fe–Fe pairs at 3.84 Å and in 1/3 at 4.63 Å. The real crystal's pattern can be another.", "The anisotropy is for 0 K, and includes the dipolar energy. We haven't tested the orbital moments against measurements.", "An element's sites are numbered as they come in the structure.", "The remaining notes are on the crystal's structure and ground state.", "r²SCAN puts the magnetic metals Cr, Fe and Co too low in energy beside many of their compounds, so one that has been made can seem unstable, most of all where that element is among its competing phases.", "r²SCAN can give a metal moments that are too large, or that the real one lacks, and can choose the wrong order."], "caution": "Some of these results are doubtful; see the notes after them.", "values": {"anisotropy_constant_MJ_per_m3": 0.55, "anisotropy_energy_meV_per_magnetic_atom": 0.21, "easy_axis": "b", "hard_axis": "[1 0 0.09]", "direction_is_clear_of_the_k_point_error": true, "orbital_moments_μB": {"spins along b": {"Fe": 0.058, "Rh1": 0.01, "Rh3": -0.003}, "spins along [0.22 0 1]": {"Fe": 0.062, "Rh1": 0.015, "Rh3": -0.007}}}, "structure": {"cell": {"a": 8.44, "b": 3.805, "c": 8.046, "beta": 107.94}, "sites": [["Fe", "4i", 0.3324, 0, 0.7758], ["Rh", "4i", -0.0001, 0, 0.667], ["Rh", "4i", 0.3326, 0, 0.446], ["Rh", "4i", 0.3342, 0, 0.1146], ["Pt", "2a", 0, 0, 0]], "relaxed_in": "r²SCAN", "starting_structure": "a calculated one from the Alexandria database"}, "ground_state": {"method": "r²SCAN", "program": "dft", "energy_above_hull_meV_per_atom": 45, "magnetic_order": "antiferromagnetic"}, "notes_on_the_results": {"notes": ["Spin–orbit coupling is added to the collinear state by second variation. In r²SCAN the spin moments within atomic spheres are Fe ±3.35, Rh1 ±0.24, Rh3 ±0.10 μB.", "The easiest direction is b. Spins along [0.22 0 1] cost 0.212 meV per magnetic atom more, and along [1 0 0.09], the hardest, 0.760. The barrier between the first two is K = 0.55 MJ/m³, to within about 0.23 from the k-points and how they are summed.", "In meV per magnetic atom, the energy along [0.22 0 1] less that along b is made of −0.039 from spin–orbit coupling in second variation with smearing, +0.175 from removing the smearing and +0.077 from the dipolar fields between the atoms (without a sample's shape). Half the change in each element's spin–orbit energy is Fe −0.087, Rh −0.054, Pt +0.094. That splits what two elements cause together equally between them, and would add up to the first part if second order were exact. The shares leave out what removing the smearing adds, so they are at best a rough guide to which element causes the anisotropy.", "Orbital moments are means over a site's atoms, projected on orthogonalised (Löwdin) atomic orbitals, in second variation, and positive where parallel to the atom's spin.", "The elements' parts nearly cancel, so second variation may be far off a self-consistent result.", "The dipolar part is summed over the spin density of the run without spin–orbit coupling. It leaves out each atom's field on itself, taking an atom to be all the points that lie nearest to it.", "In its projected form, r²SCAN sees the spin density only along the direction that is being tested, so a tilt of the spins away from that direction has no exchange field.", "The finest k-mesh has 8,100 points. The directions' energies are summed on it by tetrahedra, which have no smearing but converge more slowly with the k-mesh. The density, the spin and orbital moments and the elements' shares have a Gaussian smearing of 0.1 eV. The PAW data and the cutoff, of 627 eV, are the defaults of the DFT code."]}, "run_times": {"this_property": ["r²SCAN single point (9 atoms, 300 k-points, spin-polarised): 41 s on 8 vCPUs (Intel Xeon).", "NumPy and SciPy, dipolar sum over the spin density: 4 s on 8 vCPUs (Intel Xeon).", "r²SCAN single point with force-theorem magnetic anisotropy, continued from the converged state, 3 runs (9 atoms, 300 k-points, spin-polarised): from 1.8 min to 23 min (8,100-point k-mesh for the non-self-consistent bands) on 8 vCPUs (Intel Xeon), summing to 33 min.", "Together these used 4.5 vCPU-hours."]}}